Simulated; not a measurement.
{"formula": "Cr5Rh", "space_group": "Cmmm", "property": "electric field gradients and quadrupole couplings", "method": {"name": "r²SCAN", "program": "dft", "known_error": "In our tests on 74 crystals, none a known magnet or with a U, 83 quadrupole couplings lay typically 10% from the measured ones, but small ones can be far off, and in four salts with nearly degenerate d orbitals Fe's Mössbauer splittings were mostly 1.6 to 3 times too large."}, "notes": ["The gradients are for atoms at rest. Vzz is the tensor's principal value of largest size. A coupling is the size of eQVzz/h, for the isotope's tabulated quadrupole moment Q (Stone, IAEA, INDC(NDS)-0833, 2021). A site's number counts its element's sites in the structure's order.", "The gradients are those of the magnetic state, whose order, uneven filling of the orbitals or slight distortion can give a site a gradient or an asymmetry that the structure's symmetry forbids. Where it makes a site's atoms differ, the largest is given. An NQR line leaves out the hyperfine field of that order, which would split it.", "The remaining notes are on the crystal's structure and ground state.", "r²SCAN puts the magnetic metals Cr, Fe and Co too low in energy beside many of their compounds, so one that has been made can seem unstable, most of all where that element is among its competing phases.", "r²SCAN can give a metal moments that are too large, or that the real one lacks, and can choose the wrong order.", "r²SCAN's large moments on Cr made several metals' volumes over 5% too large in our tests."], "caution": "Some of these results are doubtful; see the notes after them.", "values": {"sites": {"Cr1": {"Vzz_1e21_V_per_m2": -1.79, "asymmetry": 0.36, "Vzz_axis": "along a", "isotope": "53Cr", "quadrupole_coupling_size_MHz": 6.48, "highest_NQR_line_MHz": 3.31}, "Cr2": {"Vzz_1e21_V_per_m2": -0.81, "asymmetry": 0.7, "Vzz_axis": "along b", "isotope": "53Cr", "quadrupole_coupling_size_MHz": 2.95, "highest_NQR_line_MHz": 1.59}, "Cr3": {"Vzz_1e21_V_per_m2": 0.1, "asymmetry": 0.14, "Vzz_axis": "along c", "isotope": "53Cr", "quadrupole_coupling_size_MHz": 0.376, "highest_NQR_line_MHz": 0.189}, "Rh": {"Vzz_1e21_V_per_m2": 2.24, "asymmetry": 0.15}}}, "structure": {"cell": {"a": 4.223, "b": 12.635, "c": 3.006}, "sites": [["Cr", "2a", 0, 0, 0], ["Cr", "4i", 0, 0.3301, 0], ["Cr", "4j", 0, 0.1651, 0.5], ["Rh", "2c", 0.5, 0, 0.5]], "relaxed_in": "r²SCAN", "starting_structure": "a calculated one from the Alexandria database"}, "ground_state": {"method": "r²SCAN", "program": "dft", "energy_above_hull_meV_per_atom": 54, "magnetic_order": "ferrimagnetic"}, "notes_on_the_results": {"notes": ["At Cr3, a coarser mesh of k-points changes the gradient by 13%.", "By Löwdin's projections, Cr1's d orbitals hold 5.03 electrons, and dxy + dx²−y² − (dxz + dyz)/2 − dz² is +0.05, with z along the axis of Vzz; Cr2's d orbitals hold 5.04 electrons, and dxy + dx²−y² − (dxz + dyz)/2 − dz² is +0.02, with z along the axis of Vzz; Cr3's d orbitals hold 5.05 electrons, and dxy + dx²−y² − (dxz + dyz)/2 − dz² is 0.00, with z along the axis of Vzz. These counts move charge from anions to cations, so they compare only between sites with like neighbours, and to about 0.03 electron. A positive imbalance makes Vzz more positive, but uneven p orbitals, which aren't counted, often outweigh it.", "At Rh, a coarser mesh of k-points may change the gradient by up to a quarter, or by 0.04 × 10²¹ V/m² where it is small."]}, "run_times": {"this_property": ["r²SCAN single point with electric field gradients, 2 runs (6 atoms, spin-polarised): 71 s (2,304 k-points) and 2.2 min (5,100 k-points) on 16 vCPUs (Intel Xeon).", "r²SCAN single point (6 atoms, 1,080 k-points, spin-polarised): 2.5 min on 4 vCPUs (Intel Xeon).", "Together these used 64 vCPU-minutes."]}}